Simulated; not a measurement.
{"formula": "Sc3IrGa3", "space_group": "C2/m", "property": "relaxed structure and formation energy", "method": {"name": "r²SCAN", "program": "dft", "known_error": "On alloys and other crystals with few anions or none in our tests, it missed measured formation enthalpies by 0.05 eV per atom and volumes by 1.5% on average. Its competing phases and elements may have used any of our builds. Put on one zero, their energies agreed within 0.13 meV per atom in nine of ten, but about one magnetic run in fifty ended in another state."}, "notes": ["A learned potential took the relaxation's first steps, and DFT finished it. No distortion of lower symmetry was looked for, except any that an order of spins or orbitals brings, so the crystal may be unstable against one.", "The values with spin–orbit coupling rest on a further run, with no atom moved. All the others leave it out.", "The hull is built from a list of measured and predicted phases of these elements, in the same method. Most of those were relaxed by a learned potential and then loosely by DFT, which in a few left the potential's cell as it was.", "In our tests the cohesive energies of 22 transition metals missed by 0.4 eV per atom on average, and a compound carries its elements' errors in proportion.", "The states at the Fermi level are averaged over about 0.1 eV.", "A label such as Sc1 counts that element's sites, in the structure's order.", "The formation energy is relative to hcp Sc (ferromagnetic in r²SCAN, unlike the real metal; the moments lower that metal by about 40 meV per Sc atom), fcc Ir and α-Ga.", "Our list of phases has no other structure of this formula, so none was compared."], "values": {"formation_energy_eV_per_atom": -0.779, "energy_above_hull_meV_per_atom": 42, "cohesive_energy_eV_per_atom": 4.74, "band_gap_eV": 0.0, "states_at_fermi_level_per_eV_per_atom": 0.52, "unenhanced_sommerfeld_coefficient_mJ_per_K2_per_mol_of_atoms": 1.23, "density_g_per_cm3": 6.75, "volume_Å3_per_atom": 18.84, "magnetic_order": "none", "formation_energy_with_spin_orbit_eV_per_atom": -0.776, "band_gap_with_spin_orbit_eV": 0.0, "states_at_fermi_level_with_spin_orbit_per_eV_per_atom": 0.54, "dimensions_of_bonding": 3, "is_polar": false, "nearest_neighbours_Å": {"Ir–Ga": 2.46, "Ga–Ga": 2.52, "Sc–Ir": 2.79, "Sc–Ga": 2.85}, "neighbours": {"Sc1": "7 Ga at 2.88 to 3.26 Å, 3 Ir (1 at 2.91 and 2 at 2.95 Å) and 4 Sc (1 at 3.29, 1 at 3.51 and 2 at 3.60 Å) [1 more Ir at 3.44 Å]", "Sc2": "7 Ga (1 at 2.85, 4 at 2.86 and 2 at 2.99 Å) and 6 Sc at 3.44 to 3.69 Å", "Sc3": "2 Ir at 2.79 Å, 6 Ga at 2.92 to 3.01 Å and 6 Sc at 3.29 to 3.69 Å", "Ir": "4 Ga (2 at 2.46, 1 at 2.56 and 1 at 2.62 Å) and 5 Sc (2 at 2.79, 1 at 2.91 and 2 at 2.95 Å)", "Ga1": "3 Ir (2 at 2.46 and 1 at 2.62 Å), 1 Ga at 2.66 Å and 6 Sc at 2.89 to 3.26 Å", "Ga2": "2 Ga at 2.52 and 2.53 Å (101° apart) and 7 Sc at 2.85 to 2.99 Å", "Ga3": "1 Ga at 2.53 Å, 1 Ir at 2.56 Å and 7 Sc at 2.86 to 2.94 Å"}, "shortest_distances_of_other_pairs_Å": {"Ir–Ir": 3.8}, "lowest_mixture_of_other_formulas": [{"formula": "Sc3IrGa5", "space_group": "P-62m", "share_of_atoms": 0.429, "formation_energy_eV_per_atom": -0.812, "structure_is_by_analogy": true}, {"formula": "ScGa", "space_group": "Cmcm", "share_of_atoms": 0.381, "formation_energy_eV_per_atom": -0.683, "structure_is_from": "the Materials Project"}, {"formula": "ScIr", "space_group": "Pm-3m", "share_of_atoms": 0.191, "formation_energy_eV_per_atom": -1.122, "structure_is_from": "the Materials Project"}], "energy_above_that_mixture_meV_per_atom": 42}, "structure": {"cell": {"a": 10.139, "b": 4.003, "c": 13.669, "beta": 108.01}, "sites": [["Sc", "4i", 0.0243, 0, 0.3784], ["Sc", "4i", 0.1073, 0, 0.9243], ["Sc", "4i", 0.2328, 0, 0.2356], ["Ir", "4i", 0.2619, 0, 0.6207], ["Ga", "4i", 0.3623, 0, 0.4659], ["Ga", "4i", 0.389, 0, 0.9257], ["Ga", "4i", 0.4833, 0, 0.7744]], "relaxed_in": "r²SCAN", "before_relaxation": {"source": "a calculated one from the Alexandria database", "space_group": "C2/m", "cell": {"a": 10.26, "b": 3.905, "c": 13.996, "beta": 107.51}, "sites": [["Sc", "4i", 0.0236, 0, 0.3777], ["Sc", "4i", 0.1115, 0, 0.9249], ["Sc", "4i", 0.2334, 0, 0.236], ["Ir", "4i", 0.2676, 0, 0.6242], ["Ga", "4i", 0.3633, 0, 0.4672], ["Ga", "4i", 0.3891, 0, 0.9255], ["Ga", "4i", 0.4875, 0, 0.776]]}}, "notes_on_the_results": {"notes": ["No lower state came from starting with parallel or opposed spins."]}, "run_times": {"relaxation_and_ground_state": ["The learned potential PET-MAD, first guess at the structure, which DFT may not use (14 atoms): 20 s on 4 vCPUs (AMD EPYC).", "r²SCAN single point, 2 runs (14 atoms): 24 s (144 k-points, light settings) and 38 s (36 k-points, spin-polarised) on 4 vCPUs (Intel Xeon).", "r²SCAN single point, 10 runs (14 atoms): from 8 s to 35 s (both of those: 144 k-points, spin-polarised, light settings) on 16 vCPUs, summing to 2.2 min.", "r²SCAN relaxation (14 atoms, 144 k-points, 7 steps): 30 s on 16 vCPUs (Intel Xeon).", "r²SCAN single point with band energies (14 atoms, 200 k-points, bands at 253 k-points): 42 s on 16 vCPUs (Intel Xeon).", "r²SCAN single point with density of states (14 atoms, 98 k-points, 784-point k-mesh for the density of states): 25 s on 16 vCPUs (Intel Xeon).", "r²SCAN+SOC single point with density of states (14 atoms, 98 k-points, 784-point k-mesh for the density of states): 2.3 min on 16 vCPUs (Intel Xeon).", "Together these used 1.7 vCPU-hours."]}}